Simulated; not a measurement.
{"what": "the N 1s XPS line, atom by atom", "series": ["the N 1s line in this stack, by the atom's bonds and depth, with typical atoms of the commonest and the most unlike bondings"], "stack": "Si₄O₅N₂ on Si(001)", "model": "The clean cell has 236 atoms and is 11.5 × 11.5 Å in the plane. It repeats 18 Å of Si and 11 Å of amorphous Si₄O₅N₂, with no vacuum. In the plane the Si has r²SCAN's lattice constant (a = 5.444 Å). The film is one small, fully bonded network of about 2.4 g/cm³, which stands in for the glass. The channel's atoms with one, two and three bonds to O or N number 4, 4 and 1 at interface 1, and 4, 5 and 3 at interface 2. The cell is one of 48 networks that were annealed by switching bonds under a model of springs, with six H atoms on chosen sorts of site. The learned potential PET-MAD relaxed the lowest, and r²SCAN chose among eight for a low energy, a clean gap, a small field in the channel and a usual density. The cell was aged until 47 anneals and pushes with PET-MAD proposed nothing that r²SCAN put 0.01 eV lower. r²SCAN then relaxed its atoms and its period. A real interface has many local structures, and this is only one.", "method": "XPS binding energies by ΔSCF in VASP 6.6.1, with plane waves to 420 eV and PAW potentials, in the screened hybrid HSE06, the meta-GGA r²SCAN and the GGA PBEsol, each self-consistent. A binding energy is the total energy with one core electron taken from one atom, less the ground state's, with the atoms held. The valence electrons relax about the hole. The hole is spherical and has no spin, and the other core electrons are frozen, so there are no multiplets, spin–orbit splittings, satellites or widths. The structures were relaxed beforehand in our DFT code's HSE06. The runs have the one k-point (¼, ¼, ¼). The electron leaves the cell, and the hole's periodic images are removed by this study's own solution of Komsa and Pasquarello's model, with the layers' calculated optical permittivities. That leaves a lone hole at its nearest interface, with the thick layer on each side going on for ever, and with any layer of under 8.5 Å between them as it is. No layer has free carriers. The PAW files are H, N, O and Si_GW. VASP's warning from BRMIX comes once, as a charged cell's run starts from neutral atoms' densities, and is harmless there. Where mixing didn't settle, a run went on by direct minimisation, and any error from FEXCP is that first try's.", "known_errors": "Against measurements, this study's HSE06 values (r²SCAN's at metals) were off on average by 0.32 eV (28.4%) in 55 shifts of atoms at interfaces or defects (with the right sign in 50 of the 51 of 0.3 eV or more), 0.33 eV (12.1%) in 16 shifts between layers (with the right sign in 16 of the 16 of 0.3 eV or more) and 0.42 eV (42% of a typical shift of 1 eV) in 38 lines counted from another element's or from a metal's Fermi level. Our marks are 25% with nine right signs in ten for each of the first two groups, and 0.5 eV for the third. By those, the first misses. Without GeO₂'s values, whose miss led us to change Ge's PAW file, the first group was 0.29 eV (26.6%) off, and the first misses. 49 more measured values have no calculated one. A measured peak's assignment to a bonding is itself often inferred, and some were measured on another shell, as Ga's and Ge's 3d. As a test of the frozen core, HSE06's shifts between gas molecules were set against all-electron ΔSCF in PySCF: N 1s was, on average over 5 shifts, 0.07 eV (2%) off. In r²SCAN, a cell of twice the area moved six shifts in three clean stacks by up to 0.04 eV (4% of a shift of 1 eV), and a 4 × 4 mesh of k-points by up to 0.01. A shift between two layers includes this model's interface dipole. Its error can only be judged from the band offsets, which have the functional's own error too.", "conventions": "A shift is positive where the binding energy is higher, and counts from a layer's mean line in the clean stack: N 1s from that of the amorphous Si₄O₅N₂. A mean line is that of the layer's regular inner atoms, with their mean initial state and the mean screening of up to three of them. A shift's initial-state part is that of the core's Kohn–Sham level in the ground state, and its final-state part is the rest, which comes from how the hole is screened. Each binding energy is calculated as a difference from the same line in a gas, and put on an absolute scale by the measured N 1s at 405.56 eV in NH₃ (as given in Huang, J. Chem. Theory Comput., 20, 7990, 2024). A shift uses no measured value. The valence edge of Si is its bulk's, at the layer's middle in the clean stack, in each functional's own bands, and a crystal's includes spin–orbit coupling. Its distance from this cell's last filled level is our DFT code's, with r²SCAN's for PBEsol. A measurement from the Fermi level is higher by that level's height over the edge. An IAO charge is an atom's charge in our DFT code's intrinsic atomic orbitals, in HSE06, without the hole. Atoms keep their numbers in the clean stack. A depth counts from the plane that divides two layers, which an interface's own atoms can lie on either side of. Both interfaces are Si(001) under Si₄O₅N₂.", "mean_lines": [{"line": "N 1s", "layer": "amorphous Si₄O₅N₂", "inner_atoms": 5, "of_which_a_hole_counts_in_the_mean": 3, "shift_eV": "the zero", "N 1s binding energy from the valence edge of Si, eV": {"HSE06": 397.67, "r²SCAN": 397.91, "PBEsol": 398.19}, "standard_deviation_of_their_initial_state_shifts_in_PBEsol_eV": 0.24, "slope_of_the_layer's_initial_state_shifts_along_z_in_PBEsol_eV_per_nm": -0.26, "part of the line that is screening by the other layers, in the continuum model, eV": -0.27}], "atoms_with_a_hole": [{"atom": "N136", "place": "0.6 Å into the Si from interface 1", "bonds_angstrom": {"Si178": 1.691, "Si115": 1.717, "Si116": 1.782}, "bond_angles_degrees": [89, 135, 136], "iao_charge": -1.11, "N 1s shift, eV": {"HSE06": -0.91, "r²SCAN": -0.91, "PBEsol": -0.87}, "parts_of_PBEsol's_shift_eV": {"initial_state": -0.01, "final_state": -0.86}}, {"atom": "N135", "place": "4.1 Å into the amorphous Si₄O₅N₂ from interface 1", "bonds_angstrom": {"Si173": 1.727, "Si176": 1.746, "Si179": 1.775}, "bond_angles_degrees": [108, 124, 128], "iao_charge": -1.14, "N 1s shift, eV": {"HSE06": 0.32, "r²SCAN": 0.31, "PBEsol": 0.3}, "parts_of_PBEsol's_shift_eV": {"initial_state": 0.43, "final_state": -0.13}}, {"atom": "N143", "place": "4.6 Å into the amorphous Si₄O₅N₂ from interface 2", "bonds_angstrom": {"H144": 1.01, "Si173": 1.713, "Si159": 1.726}, "bond_angles_degrees": [116, 118, 123], "iao_charge": -1.07, "N 1s shift, eV": {"HSE06": 0.48, "r²SCAN": 0.52, "PBEsol": 0.43}, "parts_of_PBEsol's_shift_eV": {"initial_state": 0.14, "final_state": 0.29}}, {"atom": "N138", "place": "3.7 Å into the amorphous Si₄O₅N₂ from interface 2", "bonds_angstrom": {"Si166": 1.698, "Si164": 1.702, "Si155": 1.71}, "bond_angles_degrees": [114, 120, 124], "iao_charge": -1.18, "N 1s shift, eV": {"HSE06": 0.03, "r²SCAN": 0.03, "PBEsol": 0.05}, "parts_of_PBEsol's_shift_eV": {"initial_state": -0.15, "final_state": 0.2}}, {"atom": "N141", "place": "3.0 Å into the amorphous Si₄O₅N₂ from interface 2", "bonds_angstrom": {"Si184": 1.706, "Si158": 1.707, "Si170": 1.72}, "bond_angles_degrees": [114, 120, 123], "iao_charge": -1.18, "N 1s shift, eV": {"HSE06": -0.35, "r²SCAN": -0.35, "PBEsol": -0.35}, "parts_of_PBEsol's_shift_eV": {"initial_state": -0.28, "final_state": -0.07}}], "agreement_of_the_functionals_on_those_shifts": {"margin": 0.1, "all methods": {"on_each_atom's_sign": {"agree": 4, "disagree": 0, "too_close_to_tell": 1}, "on_each_pair's_order": {"agree": 10, "disagree": 0}}, "r²SCAN against HSE06": {"on_each_atom's_sign": {"agree": 4, "disagree": 0, "too_close_to_tell": 1}, "on_each_pair's_order": {"agree": 10, "disagree": 0}, "mean_difference": 0.006, "mean_absolute_difference_as_percent_of_the_mean_size": 2.4, "mean_absolute_difference_in_changes_between_atoms_as_percent_of_their_mean_size": 2.9}, "PBEsol against HSE06": {"on_each_atom's_sign": {"agree": 4, "disagree": 0, "too_close_to_tell": 1}, "on_each_pair's_order": {"agree": 10, "disagree": 0}, "mean_difference": -0.002, "mean_absolute_difference_as_percent_of_the_mean_size": 6.2, "mean_absolute_difference_in_changes_between_atoms_as_percent_of_their_mean_size": 6.4}}, "PBEsol's initial-state shifts of all the N atoms, with no hole": [{"layer": "amorphous Si₄O₅N₂", "bonded_to": "two Si and one H", "atoms": 2, "mean_eV": -0.04, "range_eV": [-0.23, 0.14]}, {"layer": "amorphous Si₄O₅N₂", "bonded_to": "three Si", "atoms": 20, "mean_eV": 0.1, "range_eV": [-0.57, 0.76]}], "median minutes for one hole on 32 CPUs, with each functional starting from the last one's orbitals": {"PBEsol": 3.6, "r²SCAN": 4.6, "HSE06": 18.3}, "run_times": ["single points of the ground state in VASP, in PBEsol, then r²SCAN, then HSE06 (236 atoms): 1,782 s on 32 vCPUs (AMD EPYC).", "single points with a core hole in VASP, in PBEsol, then r²SCAN, then HSE06, 5 runs (236 atoms): 1,089 to 2,112 s each on 32 vCPUs (AMD EPYC)."]}